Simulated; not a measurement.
{"formula": "Mn2VAl", "space_group": "Fm-3m", "property": "relaxed structure and ground state", "method": {"name": "PBE", "program": "VASP 6.6.1", "in_general": "The crystal is relaxed with density functional theory in VASP, a plane-wave PAW code, using PBE, a GGA functional, with spin. DFT starts from a learned potential's guess (PET-MAD or PET-OMat) where that lies near the starting structure, and from the starting structure too where the guess goes far. A few collinear magnetic orders are tried wherever a moment survives, and the relaxation keeps the starting symmetry unless such an order lowers it. All this is at 0 K, for perfectly ordered crystals, without zero-point energy, spin–orbit coupling, a Hubbard U or long-range dispersion forces. VASP gives the energies, forces and stresses, and our own optimiser moves the atoms and the cell, with the stress corrected for the finite cutoff."}, "values": {"volume_Å3_per_atom": 12.28, "density_g_per_cm3": 6.35, "formation_energy_eV_per_atom": -0.301, "band_gap_eV": 0.0, "magnetic_order": "ferrimagnetic", "net_spin_moment_μB_per_formula_unit": 2.0, "largest_atomic_spin_moment_μB": 1.39}, "structure": {"cell": {"a": 5.813}, "sites": [["Mn", "8c", 0.25, 0.25, 0.25], ["V", "4a", 0, 0, 0], ["Al", "4b", 0.5, 0.5, 0.5]], "relaxed_in": "PBE", "starting_structure": "a calculated one from the Materials Project", "before_relaxation": {"space_group": "Fm-3m", "cell": {"a": 6.061}, "sites": [["Mn", "8c", 0.25, 0.25, 0.25], ["V", "4a", 0, 0, 0], ["Al", "4b", 0.5, 0.5, 0.5]]}}, "notes_on_the_results": {"notes": ["Relaxed Mn₂VAl: space group Fm-3m, 4 atoms in the primitive cell, 12.28 Å³ per atom, 6.35 g/cm³", "Neighbours: Mn has 4 Al at 2.52 Å, 4 V at 2.52 Å and 6 Mn at 2.91 Å. V has 8 Mn at 2.52 Å and 6 Al at 2.91 Å. Al has 8 Mn at 2.52 Å and 6 V at 2.91 Å.", "Formation energy: −0.301 eV per atom, from α-Mn (space group I-43m, taken as ferrimagnetic, unlike the real metal), bcc V (space group Im-3m) and fcc Al (space group Fm-3m).", "Magnetism: ferrimagnetic, with a net moment of 2.00 μB per formula unit (μ₀M = 0.474 T). Spins are opposed in all of the Mn–V pairs at 2.52 Å and in none of the Mn–Mn pairs at 2.91 Å. The moments within atomic spheres, whose radii are about 0.4 of each atom's shortest bond and so grow with it, are Mn 1.39, V −0.75 μB.", "This is the lowest state found from 14 collinear starts. On the structure relaxed from parallel spins, rougher runs with fewer k-points give the states these energies in meV per Mn or V atom, by the share of pairs that are opposed: this order (all of Mn–V at 2.52 Å and none of Mn–Mn at 2.91 Å), 0; 3/4 of Mn–V at 2.52 Å and half of Mn–Mn at 2.91 Å (1.1 μB on Mn and 0.3 μB on V), +54; 2/3 of Mn–Mn at 2.91 Å (1.0 μB on Mn and no moment on V), +65. Some spins of a parallel start turned over by themselves, so there is no relaxed parallel state to compare with. The list leaves out further states, from +74 up.", "Band gap (PBE): none, so it is a metal. The density of states at the Fermi level, averaged over about 0.1 eV, is 0.75 per eV per atom. Its spin polarisation is 97%, in favour of the minority spin. It is on the verge of being a half-metal, and isn't counted as one: the majority spin has a gap of 0.42 eV, with the Fermi level within 0.05 eV of its lower edge."]}, "run_times": {"this_calculation": ["VASP, PBE single point, 16 runs: from 16 s (4 atoms, 5×5×5 k-mesh, spin-polarised, light settings) to 1.9 min (8 atoms, 256 k-points, spin-polarised, light settings) on 16 vCPUs, summing to 16 min.", "The learned potential PET-OMat, finite-difference Hessian to precondition DFT's relaxation, 3 runs: from 15 s (4 atoms) to 16 s (8 atoms) on 4 vCPUs (AMD EPYC), summing to 47 s.", "VASP, PBE relaxation, 3 runs (spin-polarised): from 33 s (4 atoms, 432 k-points, 2 steps) to 3.7 min (8 atoms, 192 k-points, 3 steps) on 16 vCPUs, summing to 5.6 min.", "VASP, PBE single point with band energies (4 atoms, 13×13×13 k-mesh, bands at 108 k-points, spin-polarised): 58 s on 16 vCPUs (AMD EPYC).", "Together these used 5.9 vCPU-hours."]}}